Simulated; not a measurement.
{"formula": "NaCuTiO3", "space_group": "Pnma", "property": "orbital make-up of the electronic states", "method": {"name": "r²SCAN, with Löwdin's projections of the states", "program": "our DFT code", "known_error": "In our tests on 61 crystals, our DFT code and VASP agreed within 0.05 eV on a centre and 1 point on a share nine times in ten, but another choice of orbitals often changes a share by 10 to 60% of itself, and typically moves a centre by 0.1 eV, or by 0.3 for an early metal's d and 0.7 for a metal's p."}, "notes": ["Our DFT code projects the states on free atoms' orbitals, made orthogonal by Löwdin's method, and our own script averages over energy, so counts and shares are approximate.", "A shell's centre is the mean energy of the middle 80% of its filled states, over all its element's atoms, and its marks are the means around their 10% and 90% points. Its count includes its share of the bonds, so a formally empty shell has one too.", "What a shell has below the lowest energy that is counted, as in the 2s bands of N, O and F, is left out, so its count can be short.", "Energies are from the valence-band top, and states are counted down to −12 eV. A shell may have gaps between its marks, so its centre is a mean and needn't be a level. Weight in a distant band can pull a mark far out, and the centre too.", "The shares of the highest filled and the lowest empty state are means over any states that are degenerate with them. Those within 0.3 eV can differ, since a flatter band nearby can outweigh that state.", "The rest of the states lies in shells that aren't named, such as most elements' outer s, or in no orbital, as between the atoms. Most metals' empty p shells aren't projected on, so their neighbours' counts and shares take in part of that weight.", "The remaining notes are on the crystal's structure and ground state.", "r²SCAN binds monovalent Cu in oxides too weakly against divalent Cu and the metal, by about 0.1 eV for each Cu atom in our test against measurement. So it makes Cu₂O unstable against CuO and Cu, though the real one is stable.", "r²SCAN puts Cu's and Ag's filled d levels too high, so such a compound's gap is typically 0.8 to 1.5 eV too narrow, and can close."], "values": {"filled_shells": {"Cu 3d": {"electrons_per_atom": 9.6, "centre_eV": -1.68, "lower_mark_eV": -3.9, "upper_mark_eV": -0.7}, "Ti 3d": {"electrons_per_atom": 2.0, "centre_eV": -4.44, "lower_mark_eV": -5.8, "upper_mark_eV": -1.8}, "O 2p": {"electrons_per_atom": 5.0, "centre_eV": -3.86, "lower_mark_eV": -5.6, "upper_mark_eV": -1.8}}, "shares_within_0.3_eV_of_the_valence_band_top_percent": {"Cu 3d": 67, "O 2p": 18, "Ti 3d": 3, "the rest": 13}, "shares_within_0.3_eV_of_the_conduction_band_bottom_percent": {"Ti 3d": 78, "O 2p": 12, "Cu 3d": 2, "the rest": 9}, "shares_of_the_highest_filled_state_percent": {"Cu 3d": 68, "O 2p": 19, "Ti 3d": 3, "the rest": 11}, "shares_of_the_lowest_empty_state_percent": {"Ti 3d": 78, "O 2p": 6, "Cu 3d": 2, "the rest": 15}}, "structure": {"cell": {"a": 12.069, "b": 2.967, "c": 8.224}, "sites": [["Na", "4c", 0.2146, 0.25, 0.1223], ["Cu", "4c", 0.0887, 0.25, 0.4736], ["Ti", "4c", 0.0392, 0.25, 0.8312], ["O", "4c", 0.0529, 0.25, 0.259], ["O", "4c", 0.1465, 0.25, 0.6788], ["O", "4c", 0.4075, 0.25, 0.4682]], "relaxed_in": "r²SCAN", "starting_structure": "a calculated one from the Open Quantum Materials Database"}, "ground_state": {"method": "r²SCAN", "program": "our DFT code", "energy_above_hull_meV_per_atom": 47, "magnetic_order": "none"}, "run_times": {"this_property": ["Our DFT code, r²SCAN single point with density of states (24 atoms, 81 k-points, 665-point k-mesh for the density of states): 65 s on 16 vCPUs (Intel Xeon)."]}}